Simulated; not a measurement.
{"material": "amorphous SiO₂/largely crystalline HfO₂ with an oxide layer of 50% Ga and 50% In, at 10.9×10¹⁴ cations/cm²", "family": "thinner and thicker dipole layers between amorphous silica and largely crystalline hafnia", "design": {"dopant": "In", "codopant": "Ga", "share": 50, "cations": 12}, "added_cations_1e14_per_cm2": {"Ga": 5.44, "In": 5.44}, "method": "Learned potentials made this structure. NEP89 quenched the two films, and PET-MAD relaxed them, and then, with every mass set to 25 u, melted the middle of the stack at 5000 K, held it at 3200 K for 4.5 ps, cooled it to 1400 K in 9 ps and then to 100 K, and relaxed it. r²SCAN at 500 eV (PAW, Γ point, dipole correction) then relaxed it for up to 12 steps, towards 0.12 eV/Å. Atoms tagged 0 stayed where the potentials put them, and those tagged 2 moved as one body. The undoped stacks' and crystalline oxides' values were calculated beforehand in the DFT code, with the same PAW files. A threshold shift is the vacuum step of a blank, which is the same stack with a layer of HfO₂, less this stack's. The blank's layer has as many cations as this one. What HSE06 adds to the blank is taken from a blank with eight. No cell was tested for whether bonds still join the silica to the hafnia.", "check_against_measurements": "At this dose the method failed its check. With La, Al and Y, mean shifts from the blank were 0.37 V off, where predicting no shift gives 0.29, though the three came out in the measured order. From the stack with no layer, which wasn't the check's zero, they were 0.20 V off. The measured values were interpolated or scaled from other doses, and the other elements and quantities are unchecked at this one. No measured shift was compared for Ga. No measured shift was compared for In.", "limits": "There is no silicon channel, gate metal or fixed charge, and the layer was put at the interface by hand. The potentials have no explicit long-range electrostatics. PET-MAD's energies favour large dipoles more than r²SCAN's do, so it probably exaggerates differences between layers. The slab's free faces can set its gap. The melt's height is fixed by an assumed volume for each oxide, which the added thickness mostly repeats.", "note": "This is one small glass. Its step scatters from glass to glass by 0.6 to 1.2 V, depending on the layer, so only the mean of many is a prediction. A state's shares are as the DFT code divides it among the atoms, and another division would give other shares.", "zero_of_the_shifts": "The blank only adds HfO₂ to HfO₂, which should shift nothing, yet its vacuum step lies 0.41 ± 0.05 V from that of the stack with no layer, for an unknown cause. So the zero of these shifts is unsure by about that much, and those from the blank were mostly more negative than the measured ones. This layer's mean shift is negative from the blank and positive from the stack with no layer, so the calculation doesn't show which way it moves a threshold.", "threshold_shift_of_all_cells_V": {"mean": -0.045, "standard_error": 0.074, "cells": 126, "mean_from_the_stack_with_no_layer": 0.359}, "r2SCAN": {"vacuum_step_hafnia_less_silica_eV": -2.687, "slab_gap_eV": 3.104, "highest_filled_state_shares": {"O": 0.96, "Si": 0.03, "Hf": 0.0, "In": 0.0, "Ga": 0.01}, "lowest_empty_state_shares": {"O": 0.57, "Si": 0.01, "Hf": 0.07, "In": 0.25, "Ga": 0.11}, "threshold_shift_V": 1.229, "largest_force_left_eV_per_angstrom": 0.841, "dopants": {"Ga": {"effective_coordination_number": 4.01, "oxygen_bond_angstrom": 1.858, "share_of_its_oxygens_on_Si": 0.26, "share_of_its_oxygens_on_Hf": 0.42}, "In": {"effective_coordination_number": 5.28, "oxygen_bond_angstrom": 2.163, "share_of_its_oxygens_on_Si": 0.12, "share_of_its_oxygens_on_Hf": 0.73}}, "Si_O_Si_bridges": 44, "oxygens_on_one_Si": 8, "O_O_bonds": 0}, "structure_from_the_learned_potentials": {"cell_angstrom": [10.5, 10.5, 30.0], "elements": "O O O O O O O O O Si O O Si Si O Si Si Si O O O O O O O Si O O O O O Si O O O O O O O O O O Si Si Si O Si O O O Si O O O Si Si O O Si Si Si O Si O Si Si O O Si O Si Si O Hf O O O O O O O Hf Hf O O O Hf Hf O Hf O O O Hf Hf O Hf O O O Hf O O O O O O Hf O O O O Hf O O Hf O Hf Hf O O O O Hf O Hf O O O O O Hf O Hf Hf O Hf Hf O Hf O Hf O O O O O O O In O O O In Ga O O O O Ga In In O Ga Ga O Ga O In O Ga In O O", "tags": "100100010010101110101101110110001101111000110010000000101110111110110000222121121221112121122211111112121211212221111122122112111222221221222122111111111111111111111111111111", "positions_angstrom": [[2.42, 2.585, 10.302], [7.977, 2.748, 6.925], [0.426, 9.484, 7.507], [1.686, 2.135, 16.684], [2.584, 2.646, 5.798], [4.185, 0.449, 6.259], [9.515, 9.741, 5.321], [1.583, 5.943, 9.866], [2.039, 4.202, 7.824], [7.746, 1.691, 8.121], [2.148, 10.017, 13.582], [6.371, 1.012, 7.664], [2.584, 1.107, 9.588], [0.568, 9.525, 5.881], [3.821, 2.742, 12.584], [5.351, 5.24, 9.736], [1.497, 6.183, 11.471], [9.56, 9.828, 8.295], [6.115, 9.297, 10.576], [1.297, 8.131, 5.384], [8.472, 5.983, 10.251], [4.18, 0.686, 9.706], [8.597, 4.931, 5.684], [8.343, 8.013, 11.812], [7.616, 2.122, 9.704], [2.419, 3.178, 11.834], [0.085, 3.268, 6.296], [5.647, 4.548, 13.288], [5.706, 6.574, 10.623], [8.351, 9.051, 7.54], [9.152, 0.88, 8.125], [5.559, 10.349, 6.917], [1.215, 2.434, 12.625], [8.173, 5.566, 12.911], [2.138, 6.81, 7.559], [1.758, 10.499, 10.404], [9.534, 9.33, 9.816], [6.45, 2.285, 12.084], [10.432, 6.218, 11.903], [9.245, 4.48, 8.268], [2.243, 1.184, 7.95], [7.773, 6.522, 7.635], [8.855, 6.48, 11.726], [5.264, 8.016, 11.225], [9.147, 3.828, 6.759], [1.614, 5.299, 5.501], [5.276, 3.416, 12.216], [8.038, 7.598, 5.298], [1.598, 0.23, 5.548], [6.657, 4.666, 8.894], [1.607, 3.85, 6.306], [4.051, 5.562, 8.817], [10.165, 6.702, 6.664], [6.602, 9.758, 5.777], [7.801, 1.787, 11.299], [1.216, 6.734, 6.224], [9.088, 2.544, 11.973], [10.304, 9.593, 12.309], [4.818, 9.705, 9.655], [2.69, 1.112, 6.38], [8.953, 5.06, 14.247], [5.182, 8.125, 12.817], [9.034, 9.438, 11.372], [3.903, 8.549, 10.393], [10.188, 2.539, 13.18], [8.066, 5.465, 8.815], [4.993, 4.066, 10.767], [8.053, 0.215, 11.547], [8.619, 6.443, 6.262], [5.19, 9.317, 8.149], [2.451, 5.576, 8.572], [8.099, 9.102, 5.928], [5.578, 3.889, 22.885], [4.109, 7.39, 24.272], [2.813, 2.143, 24.647], [9.315, 5.347, 17.73], [5.255, 9.139, 24.698], [6.857, 5.606, 20.986], [10.494, 0.105, 16.847], [8.108, 3.891, 22.695], [9.21, 2.376, 17.406], [6.695, 5.639, 23.176], [1.444, 2.142, 23.172], [6.641, 6.392, 15.89], [1.623, 5.633, 21.011], [10.098, 4.004, 13.914], [1.446, 9.141, 23.17], [2.936, 7.287, 20.639], [0.006, 2.139, 24.699], [0.474, 1.992, 18.347], [9.377, 5.465, 20.565], [2.814, 9.144, 24.645], [2.812, 5.646, 24.646], [4.108, 0.389, 24.275], [8.162, 3.89, 20.582], [1.404, 3.742, 18.965], [2.87, 3.817, 20.533], [9.56, 0.001, 19.089], [1.905, 7.256, 18.864], [7.047, 3.928, 18.724], [0.589, 9.222, 18.314], [2.859, 7.391, 22.688], [9.804, 7.782, 19.297], [5.253, 5.639, 24.697], [4.252, 4.017, 18.827], [8.063, 5.642, 24.651], [6.947, 2.168, 21.014], [2.843, 0.514, 20.603], [0.328, 3.892, 22.886], [4.28, 10.341, 19.346], [0.33, 7.392, 22.884], [0.007, 9.141, 24.698], [9.359, 7.391, 24.278], [5.456, 9.193, 17.181], [9.426, 2.394, 20.149], [2.459, 7.107, 16.826], [4.787, 7.681, 20.071], [8.951, 7.126, 16.737], [4.107, 3.889, 24.276], [8.109, 0.391, 22.693], [7.382, 9.183, 20.872], [8.065, 2.143, 24.652], [8.11, 7.39, 22.693], [8.374, 0.409, 17.107], [7.076, 0.623, 18.843], [6.696, 2.141, 23.177], [4.087, 5.484, 20.809], [2.064, 5.25, 16.592], [4.435, 1.648, 17.475], [2.858, 0.392, 22.689], [5.58, 0.391, 22.885], [9.361, 0.39, 24.276], [0.33, 0.391, 22.881], [1.444, 5.643, 23.172], [5.41, 5.774, 19.327], [5.255, 2.14, 24.702], [6.696, 9.141, 23.175], [8.323, 0.65, 20.515], [5.582, 7.39, 22.884], [9.358, 3.89, 24.279], [8.064, 9.144, 24.65], [8.268, 7.225, 20.468], [2.856, 3.891, 22.691], [0.006, 5.641, 24.7], [4.109, 2.17, 20.661], [0.378, 7.734, 16.838], [1.654, 2.155, 21.11], [2.408, 9.3, 17.17], [2.093, 7.588, 12.002], [3.948, 9.184, 13.991], [7.058, 1.285, 15.975], [9.424, 6.382, 15.016], [8.234, 8.964, 16.827], [3.181, 3.599, 17.002], [5.334, 1.707, 15.774], [1.588, 0.462, 19.034], [1.97, 9.111, 21.018], [7.076, 7.132, 18.845], [7.896, 4.228, 15.331], [8.272, 3.917, 17.192], [1.228, 0.63, 15.138], [0.416, 5.697, 19.15], [4.152, 0.331, 15.34], [5.353, 7.514, 16.453], [3.921, 10.32, 17.329], [10.04, 1.403, 14.302], [1.527, 9.377, 11.858], [4.99, 3.561, 15.808], [5.551, 2.194, 19.172], [3.818, 7.632, 15.385], [6.09, 4.828, 14.982], [6.005, 9.124, 19.19], [4.362, 6.518, 17.707], [2.217, 4.794, 12.003]]}, "structure_after_r2SCAN": {"cell_angstrom": [10.5, 10.5, 30.0], "elements": "O O O O O O O O O Si O O Si Si O Si Si Si O O O O O O O Si O O O O O Si O O O O O O O O O O Si Si Si O Si O O O Si O O O Si Si O O Si Si Si O Si O Si Si O O Si O Si Si O Hf O O O O O O O Hf Hf O O O Hf Hf O Hf O O O Hf Hf O Hf O O O Hf O O O O O O Hf O O O O Hf O O Hf O Hf Hf O O O O Hf O Hf O O O O O Hf O Hf Hf O Hf Hf O Hf O Hf O O O O O O O In O O O In Ga O O O O Ga In In O Ga Ga O Ga O In O Ga In O O", "tags": "100100010010101110101101110110001101111000110010000000101110111110110000222121121221112121122211111112121211212221111122122112111222221221222122111111111111111111111111111111", "positions_angstrom": [[2.305, 2.418, 10.365], [7.977, 2.748, 6.925], [0.426, 9.484, 7.507], [1.947, 2.171, 16.238], [2.584, 2.646, 5.798], [4.185, 0.449, 6.259], [9.515, 9.741, 5.321], [1.604, 5.861, 9.89], [2.039, 4.202, 7.824], [7.746, 1.691, 8.121], [2.321, 9.938, 13.281], [6.371, 1.012, 7.664], [2.576, 0.999, 9.561], [0.568, 9.525, 5.881], [3.847, 2.648, 12.544], [5.337, 5.184, 9.71], [1.53, 6.053, 11.489], [9.56, 9.828, 8.295], [6.304, 9.224, 10.394], [1.297, 8.131, 5.384], [8.523, 5.994, 10.225], [4.19, 0.647, 9.754], [8.597, 4.931, 5.684], [8.402, 7.957, 11.834], [7.635, 2.08, 9.723], [2.396, 3.013, 11.874], [0.085, 3.268, 6.296], [5.715, 4.567, 12.962], [5.748, 6.485, 10.613], [8.351, 9.051, 7.54], [9.152, 0.88, 8.125], [5.559, 10.349, 6.917], [1.269, 2.199, 12.785], [8.265, 5.448, 12.836], [2.138, 6.81, 7.559], [1.762, 10.298, 10.237], [9.533, 9.292, 9.806], [6.436, 2.168, 12.047], [10.477, 6.153, 11.919], [9.245, 4.48, 8.268], [2.243, 1.184, 7.95], [7.773, 6.522, 7.635], [8.911, 6.429, 11.705], [5.5, 7.988, 11.172], [9.147, 3.828, 6.759], [1.614, 5.299, 5.501], [5.275, 3.324, 12.066], [8.038, 7.598, 5.298], [1.598, 0.23, 5.548], [6.657, 4.666, 8.894], [1.607, 3.85, 6.306], [4.051, 5.562, 8.817], [10.165, 6.702, 6.664], [6.602, 9.758, 5.777], [7.81, 1.691, 11.295], [1.216, 6.734, 6.224], [9.119, 2.416, 11.99], [10.401, 9.506, 12.251], [4.89, 9.693, 9.669], [2.69, 1.112, 6.38], [9.096, 4.986, 14.148], [5.638, 8.166, 12.764], [9.083, 9.376, 11.367], [4.042, 8.577, 10.546], [10.18, 2.345, 13.214], [8.066, 5.465, 8.815], [4.93, 3.906, 10.604], [8.09, 0.135, 11.6], [8.619, 6.443, 6.262], [5.19, 9.317, 8.149], [2.451, 5.576, 8.572], [8.099, 9.102, 5.928], [6.134, 3.78, 22.36], [4.665, 7.281, 23.748], [3.369, 2.034, 24.123], [9.679, 5.262, 17.394], [5.811, 9.03, 24.173], [7.39, 5.544, 20.457], [11.014, 0.024, 16.568], [8.664, 3.782, 22.17], [9.598, 2.256, 16.95], [7.251, 5.53, 22.651], [2.0, 2.033, 22.648], [6.819, 6.31, 15.439], [2.189, 5.492, 20.499], [10.168, 3.798, 13.906], [2.002, 9.032, 22.646], [3.493, 7.172, 20.094], [0.562, 2.03, 24.174], [0.845, 1.778, 18.072], [9.941, 5.406, 20.076], [3.37, 9.035, 24.12], [3.368, 5.536, 24.122], [4.664, 0.28, 23.75], [8.673, 3.839, 20.075], [1.958, 3.501, 18.554], [3.436, 3.704, 20.045], [10.509, -0.022, 19.079], [2.255, 7.162, 18.467], [7.431, 3.828, 18.301], [1.189, 9.131, 18.016], [3.415, 7.282, 22.163], [10.14, 7.788, 18.708], [5.809, 5.53, 24.173], [4.726, 3.905, 18.341], [8.619, 5.533, 24.127], [7.513, 2.075, 20.517], [3.464, 0.426, 20.094], [0.884, 3.783, 22.361], [5.029, 10.303, 18.94], [0.886, 7.283, 22.36], [0.563, 9.032, 24.173], [9.915, 7.282, 23.753], [5.752, 9.076, 16.586], [9.928, 2.386, 19.548], [2.701, 7.0, 16.364], [5.315, 7.598, 19.4], [9.335, 7.25, 16.591], [4.663, 3.78, 23.751], [8.665, 0.282, 22.169], [7.905, 9.079, 20.335], [8.621, 2.034, 24.128], [8.666, 7.281, 22.169], [8.888, 0.513, 16.04], [7.763, 0.511, 18.23], [7.252, 2.032, 22.653], [4.657, 5.406, 20.289], [2.089, 5.153, 16.545], [4.852, 1.552, 17.056], [3.414, 0.282, 22.164], [6.136, 0.282, 22.361], [9.917, 0.28, 23.752], [0.886, 0.282, 22.357], [2.0, 5.534, 22.647], [5.879, 5.656, 18.726], [5.811, 2.031, 24.178], [7.252, 9.032, 22.65], [8.848, 0.522, 19.967], [6.138, 7.281, 22.36], [9.914, 3.781, 23.755], [8.62, 9.034, 24.126], [8.772, 7.119, 19.97], [3.412, 3.782, 22.166], [0.562, 5.532, 24.176], [4.7, 2.095, 20.22], [0.768, 7.779, 16.414], [2.205, 2.002, 20.607], [2.947, 9.052, 16.884], [2.188, 7.429, 12.012], [4.125, 9.132, 13.663], [7.203, 1.247, 15.354], [9.647, 6.269, 14.892], [8.553, 9.084, 16.33], [3.429, 3.551, 16.668], [5.476, 1.656, 15.262], [2.411, 0.457, 18.396], [2.522, 9.027, 20.445], [7.636, 7.006, 18.234], [8.016, 4.106, 15.111], [8.682, 3.829, 16.848], [1.702, 0.722, 14.815], [0.976, 5.409, 18.552], [4.216, 0.302, 14.964], [5.521, 7.414, 15.897], [4.308, 10.252, 17.018], [10.045, 1.091, 14.273], [1.594, 9.2, 11.702], [5.085, 3.484, 15.33], [6.102, 1.991, 18.676], [3.959, 7.431, 14.865], [6.242, 4.776, 14.637], [6.674, 9.028, 18.47], [4.641, 6.336, 17.193], [2.137, 4.614, 12.039]]}, "run_times": ["melt and quench of 2 cells with the learned potential PET-MAD, 64 runs (174 atoms): 2,272 to 5,808 s each on 4 vCPUs (AMD EPYC, Intel Xeon).", "r²SCAN relaxation, 127 runs (174 atoms): 98 to 1,355 s each on 16 vCPUs (AMD EPYC, Intel Xeon).", "HSE06 single point, 4 runs (174 atoms): 565 to 763 s each on 16 vCPUs (AMD EPYC)."]}